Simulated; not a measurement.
{"formula": "PdPtSb", "space_group": "Pnma", "property": "plasma frequency and Fermi velocity", "method": {"name": "r²SCAN", "program": "The DFT code and BoltzTraP2 26.3.1", "known_error": "In our tests on 28 metals, its plasma frequencies missed the measured ones by 13% in the median and were mostly too high, most of all in the magnets Fe and FeSn, at 1.7 and 2.6 times the measured."}, "notes": ["BoltzTraP2 interpolated the bands from 1096 irreducible k-points. The sums over the Fermi surface are at 300 K, without spin–orbit coupling. The plasma frequency is Drude's, unscreened. All electrons are taken to have one mean free path λ, which isn't calculated. Correlations that make electrons heavier are left out."], "values": {"plasma_frequency_eV": 4.69, "rms_fermi_velocity_1e5_m_per_s": 5.8, "resistivity_times_mean_free_path_1e-16_ohm_m2": 13.9, "lowest_plasma_frequency_eV": 3.52, "highest_plasma_frequency_eV": 5.54, "resistivity_times_mean_free_path_along_best_axis_1e-16_ohm_m2": 10.7, "resistivity_times_mean_free_path_along_worst_axis_1e-16_ohm_m2": 22.1}, "structure": {"cell": {"a": 7.953, "b": 4.507, "c": 6.144}, "sites": [["Pd", "4c", 0.062, 0.25, 0.127], ["Pt", "4c", 0.4067, 0.25, 0.9191], ["Sb", "4c", 0.2502, 0.25, 0.5343]], "relaxed_in": "r²SCAN", "starting_structure": "a calculated one from the Alexandria database"}, "ground_state": {"method": "r²SCAN", "program": "dft", "energy_above_hull_meV_per_atom": 82, "magnetic_order": "none"}, "notes_on_the_results": {"notes": ["The plasma frequency is 5.54 eV along b, 4.79 along a and 3.52 along c, with a root mean square of 4.69. On their own k-mesh, these sums have 0.46 states per eV and atom at the Fermi level.", "The resistivity times λ is 10.7 × 10⁻¹⁶ Ω m² along b, 13.0 along a and 22.1 along c, with a harmonic mean of 13.9."]}, "run_times": {"this_property": ["r²SCAN single point with band energies, 8 runs (12 atoms, 200 k-points): from 13 s (bands at 320 k-points) to 37 s (bands at 548 k-points) on 16 vCPUs, summing to 3.1 min.", "BoltzTraP2, band interpolation and Boltzmann transport, 4 runs (12 atoms, 6 bands): from 5 s (72 irreducible k-points) to 12 s (1,096 irreducible k-points) on 4 vCPUs (AMD EPYC), summing to 32 s.", "Together these used 51 vCPU-minutes."]}}